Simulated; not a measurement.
{"formula": "ZrC", "space_group": "Fm-3m", "property": "the band gap in LAK, TASK, mTASK or HLE17, semilocal stand-ins for a hybrid", "method": {"name": "a meta-GGA made for gaps, starting from the crystal as relaxed in r²SCAN", "program": "VASP 6.6.1", "settings": {"functional": "HLE17"}, "run_in": "HLE17", "in_general": "Each meta-GGA is self-consistent on the ground state's structure and magnetic order, without spin–orbit coupling. In our tests against measured gaps, mean errors for s–p semiconductors and wide-gap insulators were: TASK +0.1 and −0.5 eV, mTASK +0.4 and +0.5, LAK −0.2 and −2.4, HLE17 −0.3 and −1.7, and r²SCAN −0.6 and −2.5. All were low for oxides with empty d shells, and TASK averaged −0.7 in oxides and fluorides. VASP gives the levels, and our own scripts find the band edges. Any check in GPAW calls Libxc through a wrapper of our own for LAK and HLE17, and makes some of its PAW files afresh.", "caveats": ["HLE17's authors scaled its exchange and correlation empirically, partly to match semiconductors' measured band gaps, and this crystal may have been among those used."]}, "values": {"band_gap_in_HLE17_in_eV": 0, "excess_of_the_least_direct_gap_over_the_band_gap_in_HLE17_in_eV": null}, "structure": {"cell": {"a": 4.711}, "sites": [["Zr", "4a", 0, 0, 0], ["C", "4b", 0.5, 0.5, 0.5]], "relaxed_in": "r²SCAN", "starting_structure": "a measured one from the Crystallography Open Database"}, "notes_on_the_results": {"notes": ["Band gap in HLE17, by VASP, on the structure that r²SCAN gave: none, so it is a metal.", "Band gap in r²SCAN itself, by our DFT code in the ground state: none, so it is a metal."]}, "run_times": {"this_calculation": ["VASP, HLE17 ground state and band-edge search (2 atoms, 10×10×10 k-mesh): 47 s on 16 vCPUs (Intel Xeon)."]}}